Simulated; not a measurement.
{"title": "Selective deposition: Mo(cht)(CO)₃ [tricarbonyl(cycloheptatriene)molybdenum] on a layer of the inhibitor SiMe₃(NMe₂) [(dimethylamino)trimethylsilane] on amorphous SiO₂ with 4.1 OH per nm²", "layer": {"each_molecule_binds_by": "SiMe₃(NMe₂) + H* → SiC₃H₉* + C₂H₇N", "molecules_in_the_full_cell": 4, "molecules_per_nm2": 2.8, "note": "The layer is taken as given here, whether or not it would form and last at a process's temperature."}, "notation": "A star marks what is bound to the surface, and an inhibitor's group is written as its formula in square brackets.", "series": [{"series": "Selective deposition: Mo(cht)(CO)₃ [tricarbonyl(cycloheptatriene)molybdenum] on a layer of SiMe₃(NMe₂) [(dimethylamino)trimethylsilane] on each surface", "what_changes": "the surface"}, {"series": "Selective deposition: each precursor on a layer of SiMe₃(NMe₂) [(dimethylamino)trimethylsilane] on amorphous SiO₂ with 4.1 OH per nm²", "what_changes": "the precursor"}, {"series": "Selective deposition: Mo(cht)(CO)₃ [tricarbonyl(cycloheptatriene)molybdenum] on a layer of each inhibitor on amorphous SiO₂ with 4.1 OH per nm²", "what_changes": "the inhibitor"}], "method": {"slab": "The slab was cut from a glass that the learned potential PET-MAD-S 1.6 quenched from the melt, and that r²SCAN+rVV10 relaxed to zero stress. Its lower part is held, and the cut bonds there are capped with H or OH. That potential chose which silanols to condense, and annealed the top, and r²SCAN+rVV10 then chose among several forms. Learned potentials proposed the layer's packing. For this record DFT relaxed all but the 34 held atoms of the slab's 149 (Si₃₃C₁₂H₄₄O₆₀), in a periodic cell of 12.05 by 12.04 Å at 91° (1.45 nm²) that is 30 Å high. Those atoms and that height are the full layer's.", "dft": "Plane-wave PAW DFT, with a cutoff of 540 eV (around which the plane waves fade out), the Γ point alone, Gaussian smearing of 0.01 eV and a dipole correction. Each gas is one molecule in a box, at the same cutoff. Structures were converged on r²SCAN+rVV10's own forces, to 0.05 eV/Å, or at worst 0.1, unless a doubt says otherwise, by our optimiser, in which a learned potential only chooses the next point. Each energy is then a single point with a search for lower electronic states, magnetic ones included. The values in HSE06-D3(BJ), optB88-vdW, rev-vdW-DF2 and ωB97M-V are such single points on r²SCAN+rVV10's structures, and not those methods' own minima or saddles.", "search": "The structures were proposed by the potential PET-MAD (PET-MAD-S 1.6, learned from r²SCAN without spin), with D3(BJ) added. For binding, the whole precursor was dropped on the layer from up to 32 starts, and the lowest were briefly annealed with the layer. A reaction's own start counts as bound too, unless the potential's way in to it has a hump that would hinder it. A lower start behind such a hump is noted, or listed as a reaction if it binds by over 1.8 eV. Each search's energies count from the lowest, in DFT, of a few forms of the layer alone, among them any lower one that it had itself made. These reactions were searched, unless a note says otherwise: the sort that is fastest on the clean face and up to two others, at the roomiest places that the layer leaves, and the likeliest of a few sorts of attack on the inhibitor. For each, the precursor was lowered into the layer from up to 32 starts, held with its bonds half made, and annealed. The lowest structures were climbed to saddles, or scanned along those bonds. Where the top was low, the precursor was also drawn back out by stages, to look for a higher point on its way in. DFT then converged the best path's top and its products, but didn't follow the path between them. A saddle has a negative curvature in DFT along the reacting bonds, and may have soft unstable motions besides. Where none was reached, the top is a structure that springs held, without the springs' energy, which can lie above or below the true saddle. Where the way in has a top too, the values are for the one whose free energy at 500 K is estimated to be higher, and each rate takes whichever is higher by its own method and temperature. A second learned potential also annealed some of the best structures, and its structure is used where DFT found that clearly lower. A lower pose or path, or another reaction altogether, may exist.", "states": "All of these are r²SCAN+rVV10's, unless a key names another method. An atom's number is its place in the cell, and a bonded neighbour is any atom within about 1.3 times the sum of the covalent radii, which at a saddle can be a mere contact. Energies count from the surface before the step, with any arriving gas far away. A slab's gap and edges are those of the whole thin slab at its k-points, surface states and underside included, so they aren't the material's own. The dipole is the whole cell's, and is positive where its positive end is on top. The room above a site is the mean distance to the inhibitors' nearest heavy atom from points 1.5, 3 and 4.5 Å above it, each counted up to 6 Å. Positions are those of the precursor and the atoms that hold it, with the vacuum along +z.", "rates": "Rates are by transition-state theory, from each named method's energies on r²SCAN+rVV10's structures, with a value for each temperature. The spread is the range of the methods' logarithms. rev-vdW-DF2 and optB88-vdW are close kin, so their agreement shows little. Gases are ideal, with their translation, rigid rotation, symmetry number and spin. Estimated vibrations come from a rule of ours, which turns a gas's rigid motions into soft vibrations and is fitted to calculated ones, so their prefactors are only typical ones. On 919 calculated states, most of them outside that fit, it misses the free energy's thermal part by 12% on average (about 13-fold in a rate at 280 °C), and by far more with bulky ligands, so it's shifted to match a like calculated state where there is one. For a bulky precursor that is bonded or reacting on an insulator's layer, that shift instead comes from fits of ours to how tightly its structure is held, made on about 4,000 calculated states. With each face left out in turn, they miss those states' thermal part by 5% on average (about threefold in a rate at 250 °C). They're less sure in the most crowded states, and at a top that is no saddle. Every site is taken to cover 0.2 nm², to match the calculated one, to ignore its neighbours and to trap each molecule that strikes it while it's empty. Desorption follows from that by detailed balance. “At once” marks a constant over kT/h, about 10¹³ s⁻¹, where this theory fails and no spread is given. A reaction's rate is how fast an unreacted site is converted for good, if that were its only reaction. A product can fall back until its by-product leaves, or until a further step uses it up, which is assumed to take a second. Only the time that a site spends unreacted is counted, so a rate can exceed that step's. The rate includes the wait for a molecule, so it can't exceed the collisions, and methods that all reach that limit may still differ on the barrier. Tunnelling, other conformers and a weakly bound molecule's free gliding are left out, so the spread isn't the whole error. These are single steps on an ideal face, and not rates of growth."}, "known_errors": ["This method's transition states missed our check against measurements: r²SCAN+rVV10 put 18 of 19, mostly of small molecules on silicon and metals, lower against the gas than experiments do, and was off by 0.38 eV on average (76% of their mean size, or 3.7 decades in a rate at 250 °C), and rev-vdW-DF2 by 0.30 eV (59%). A second check judged r²SCAN+rVV10's mean errors by pass marks that we fixed beforehand. Its measurements are mostly of small molecules, and its desorptions mostly of weakly bound ones, near 200 K. The 55 free-energy barriers to desorption from metals were 22% off, mostly too high, which passes, but is no better than guessing one value for all (rev-vdW-DF2 was 30% off, mostly too low, and misses). Without Au and Ag r²SCAN+rVV10's error is 32%, which would miss. The 31 on bare oxides and graphite were 18% off, which passes (rev-vdW-DF2 was 29% off, and misses). The 20 prefactors of desorption were 1.5 decades off, mostly too high, which only just passes, but is no better than guessing one value for all. The 16 free-energy barriers to a first reaction on metals were 26% off, mostly too low, which misses (rev-vdW-DF2 was 26% off, mostly too low, and misses). The 14 free-energy barriers to a layer's decomposition on metals were 51% off, mostly too high, which misses, and is no better than guessing one value for all (rev-vdW-DF2 was 50% off, and misses). The worst was four times too high, in a perfect layer that left its fragments no free site, and 3 more layers gave no value. The 10 chances that a precursor reacts at a collision were 4.2 decades off, too high in 8, which misses, and is no better than guessing one value for all (rev-vdW-DF2 was 4.0 decades off, too high in 8, and misses). About half of those references are our estimates from the dose that saturates a face, whereas the calculation is for its best site. The 12 chances that H₂ or CH₄ reacts at a collision with a metal were 1.6 decades off, too high in 12, which passes (rev-vdW-DF2 was 1.0 decades off, too high in 10, and passes). The 43 full layers' densities were 27% off, which misses. On metals the outcome was right for 42 of 43 molecules that react on heating, and 18 of 27 that leave whole, which misses. Another 5 of its slowest cases hadn't ended. No rate was checked for a precursor of Mo, Ru or Hf, on a native oxide, or for any precursor on a layer.", "The layer is one packing in a small periodic cell, on an ideal slab, and a missing molecule repeats in every cell. A real layer has a range of gaps, and boundaries and dirt, and can spread aside to make room. A co-reactant can also change it, as by hydrolysing a silane's remaining ligands. So these numbers don't say whether a real film grows. No barrier in a layer has been checked against a measurement.", "Forty cases on layers were searched again, from another seed and with twice the effort. In r²SCAN+rVV10, 76 bound states moved by 0.06 eV on average (5% of the binding), and three were lower by 0.2 to 0.9 eV. 126 reactions' tops moved by 0.15 eV (13% of their mean distance from the gas's level): 12 were lower by 0.2 to 1.3 eV, and 14 higher by 0.2 to 1.0. So the fastest rate at 250 °C moved over a hundredfold on 17 of 75 faces. Both searches share their potentials and their rules for sites, and can miss the same path.", "Outside the rates, energies are electronic ones, extrapolated to no smearing, with no zero-point, thermal or entropy terms and no spin–orbit coupling. They hold for this slab and coverage, and the slab's size wasn't varied for this case.", "These are calculated steps on ideal slabs, and no forecast of whether or where a film grows, even where the methods agree. A rule that we built on such steps called 22 of 50 published cases of selective deposition rightly (44%), where always saying “no selectivity” gets 25.", "The SiO₂ slab isn't in its lowest form. The values here count from the slab as it was prepared, unless they say otherwise."], "doubts": ["This is one patch of 1.5 nm² of one glass, whose sites differ from each other and from other patches'. It has strained small rings, and hollows about 5 Å deep."], "on_the_full_layer": {"doubts": ["Some of these results are doubtful; see the notes after them."], "the_layer_alone": {"room_above_the_roomiest_site_Å": 3.2, "gap_eV": {"r²SCAN+rVV10": 5.7, "HSE06-D3(BJ)": 6.59}, "band_edges_from_the_vacuum_eV": {"r²SCAN+rVV10": {"highest_filled": -6.93, "lowest_empty": -1.22}, "HSE06-D3(BJ)": {"highest_filled": -7.57, "lowest_empty": -0.97}}, "dipole_e_Å": 0.06}, "binding": {"value": {"quantity": "adsorption energy of the whole precursor, which is negative where it binds", "eV": {"r²SCAN+rVV10": -0.62, "HSE06-D3(BJ)": -0.66, "optB88-vdW": -0.83, "rev-vdW-DF2": -0.53, "ωB97M-V": -0.69}, "agreement": "The slab's 5 methods with dispersion agree on the sign, and span 0.30 eV, or 48% of r²SCAN+rVV10's value."}, "held_by": "no bond or hydrogen bond, going by distances", "shortest_distances_Å": {"its O to an inhibitor's H": 2.54}, "height_of_its_Mo_above_the_undisturbed_layer's_highest_heavy_atom_Å": 1.7, "bader_charge_of_the_bound_molecule_e": -0.03}, "reactions": [{"sort": "addition of the face's O–H to its cht ligand and its Mo", "equation": "O–H* + Mo(cht)(CO)₃ → O–Mo(CO)₃(cht·H)*"}, {"sort": "loss of its CO to the gas", "equation": "Mo(cht)(CO)₃ → Mo(cht)(CO)₂* + CO"}], "not_searched": ["No attack on the inhibitor was searched, since none of the usual sorts suits it and this precursor."], "rates": {"celsius": [150, 250, 350], "gas_pressure_Pa": 10, "log10_collisions_with_a_site_per_second": [4.2, 4.1, 4.1], "the_whole_molecule": {"vibrations": "estimated", "entropy_of_adsorption_J_per_mol_K_at_250_C_and_1_bar": -192, "desorption": {"log10_rate_constant_per_second": {"r²SCAN+rVV10": [11.9, "at once", "at once"], "rev-vdW-DF2": ["at once", "at once", "at once"], "optB88-vdW": [9.3, 11.0, 12.1], "HSE06-D3(BJ)": [11.4, 12.7, "at once"], "ωB97M-V": [11.0, 12.3, "at once"]}}, "log10_share_of_sites_taken_if_it_did_not_react": {"r²SCAN+rVV10": [-7.7, -9.0, -9.8], "rev-vdW-DF2": [-8.8, -9.8, -10.4], "optB88-vdW": [-5.2, -6.9, -8.0], "HSE06-D3(BJ)": [-7.2, -8.5, -9.4], "ωB97M-V": [-6.8, -8.2, -9.1], "spread": [3.6, 2.9, 2.4]}}, "reactions": [{"equation": "O–H* + Mo(cht)(CO)₃ → O–Mo(CO)₃(cht·H)*"}, {"equation": "Mo(cht)(CO)₃ → Mo(cht)(CO)₂* + CO"}]}, "notes_on_the_results": {"doubts": ["D3's coefficients for Mo switch near these structures, by a step of about 0.13 eV for each such atom, so HSE06-D3(BJ)'s values are less sure."]}}, "on_the_layer_with_one_molecule_missing": {"the_layer_alone": {"room_above_the_roomiest_site_Å": 4.3, "gap_eV": {"r²SCAN+rVV10": 5.64, "HSE06-D3(BJ)": 6.53}, "band_edges_from_the_vacuum_eV": {"r²SCAN+rVV10": {"highest_filled": -7.07, "lowest_empty": -1.43}, "HSE06-D3(BJ)": {"highest_filled": -7.71, "lowest_empty": -1.18}}, "dipole_e_Å": -0.1}, "binding": {"value": {"quantity": "adsorption energy of the whole precursor, which is negative where it binds", "eV": {"r²SCAN+rVV10": -0.76, "HSE06-D3(BJ)": -0.83, "optB88-vdW": -1.0, "rev-vdW-DF2": -0.69, "ωB97M-V": -0.82}, "agreement": "The slab's 5 methods with dispersion agree on the sign, and span 0.31 eV, or 41% of r²SCAN+rVV10's value."}, "held_by": "no bond or hydrogen bond, going by distances", "shortest_distances_Å": {"its O to an inhibitor's H": 2.53}, "height_of_its_Mo_above_the_undisturbed_layer's_highest_heavy_atom_Å": 1.3, "bader_charge_of_the_bound_molecule_e": -0.01}, "reactions": [{"sort": "addition of the face's O–H to its cht ligand and its Mo", "equation": "O–H* + Mo(cht)(CO)₃ → O–Mo(CO)₃(cht·H)*"}, {"sort": "loss of its CO to the gas", "equation": "Mo(cht)(CO)₃ → Mo(cht)(CO)₂* + CO"}], "not_searched": ["No attack on the inhibitor was searched, since none of the usual sorts suits it and this precursor."], "rates": {"celsius": [150, 250, 350], "gas_pressure_Pa": 10, "log10_collisions_with_a_site_per_second": [4.2, 4.1, 4.1], "the_whole_molecule": {"vibrations": "estimated", "entropy_of_adsorption_J_per_mol_K_at_250_C_and_1_bar": -192, "desorption": {"log10_prefactor_per_second_at_250_C": 17.9, "arrhenius_activation_energy_eV_at_250_C": {"r²SCAN+rVV10": 0.64, "rev-vdW-DF2": 0.58, "optB88-vdW": 0.89, "HSE06-D3(BJ)": 0.72, "ωB97M-V": 0.71}, "log10_rate_constant_per_second": {"r²SCAN+rVV10": [10.3, 11.7, 12.7], "rev-vdW-DF2": [11.0, 12.4, "at once"], "optB88-vdW": [7.4, 9.4, 10.8], "HSE06-D3(BJ)": [9.3, 11.0, 12.1], "ωB97M-V": [9.5, 11.1, 12.2], "spread": [3.6, 3.0, null]}}, "log10_share_of_sites_taken_if_it_did_not_react": {"r²SCAN+rVV10": [-6.1, -7.6, -8.6], "rev-vdW-DF2": [-6.9, -8.2, -9.2], "optB88-vdW": [-3.2, -5.3, -6.7], "HSE06-D3(BJ)": [-5.1, -6.9, -8.0], "ωB97M-V": [-5.3, -7.0, -8.1], "spread": [3.7, 2.9, 2.5]}}, "reactions": [{"equation": "O–H* + Mo(cht)(CO)₃ → O–Mo(CO)₃(cht·H)*"}, {"equation": "Mo(cht)(CO)₃ → Mo(cht)(CO)₂* + CO"}]}}, "run_times": ["annealing of the layer with the learned potential PET-MAD and D3(BJ), 2 runs (137 to 149 atoms): 374 to 556 s each on 16 vCPUs (AMD EPYC).", "search for the precursor's poses on the layer with the learned potential PET-MAD and D3(BJ), 2 runs (159 to 171 atoms): 933 to 1,210 s each on 16 vCPUs (Intel Xeon).", "search for the precursor's reaction in the layer with the learned potential PET-MAD and D3(BJ), 4 runs (159 to 171 atoms): 2,903 to 3,499 s each on 16 vCPUs (AMD EPYC, Intel Xeon).", "r²SCAN+rVV10 relaxation of a molecule in the DFT code, with the learned potential PET-MAD choosing the steps (22 atoms): 38 s on 16 vCPUs (AMD EPYC).", "r²SCAN+rVV10 single point of a molecule in the DFT code, with a search for lower electronic states (22 atoms): 77 s on 16 vCPUs (AMD EPYC).", "r²SCAN+rVV10 relaxation, with the learned potential PET-MAD choosing the steps, 15 runs (137 to 171 atoms): 31 to 554 s each on 16 vCPUs (AMD EPYC, Intel Xeon).", "anneals by molecular dynamics, and relaxations with a learned potential, and not DFT, 6 runs (159 to 171 atoms): 56 to 291 s each on one shared H100.", "r²SCAN+rVV10 single point, with a search for lower electronic states, 13 runs (137 to 171 atoms): 85 to 645 s each on 16 vCPUs (AMD EPYC, Intel Xeon).", "r²SCAN+rVV10 held relaxation, with the learned potential PET-MAD choosing the steps (171 atoms): 249 s on 16 vCPUs (Intel Xeon).", "r²SCAN+rVV10 search for a saddle in the DFT code, with the learned potential PET-MAD choosing the steps, 5 runs (159 to 171 atoms): 389 to 901 s each on 16 vCPUs (AMD EPYC, Intel Xeon).", "r²SCAN+rVV10 relaxation of a molecule in the DFT code, with the learned potential PET-MAD choosing the steps (2 atoms): 14 s on 8 vCPUs (AMD EPYC).", "r²SCAN+rVV10 single point of a molecule in the DFT code, with a search for lower electronic states (2 atoms): 18 s on 8 vCPUs (AMD EPYC).", "rev-vdW-DF2 single point, with a search for lower electronic states, 2 runs (137 to 149 atoms): 55 to 59 s each on 16 vCPUs (AMD EPYC).", "optB88-vdW single point, with a search for lower electronic states, 2 runs (137 to 149 atoms): 60 to 127 s each on 16 vCPUs (Intel Xeon).", "HSE06-D3(BJ) single point, with a search for lower electronic states (149 atoms): 14 s on one H200.", "ωB97M-V single point, with a search for lower electronic states (149 atoms): 26 s on one H200.", "rev-vdW-DF2 single point of a molecule in the DFT code, with a search for lower electronic states (22 atoms): 23 s on 16 vCPUs (AMD EPYC).", "optB88-vdW single point of a molecule in the DFT code, with a search for lower electronic states (22 atoms): 21 s on 16 vCPUs (AMD EPYC).", "HSE06-D3(BJ) single point of a molecule in the DFT code, with a search for lower electronic states (22 atoms): 9 s on one H200.", "ωB97M-V single point of a molecule in the DFT code, with a search for lower electronic states (22 atoms): 19 s on one H200.", "rev-vdW-DF2 single point of a molecule in the DFT code, with a search for lower electronic states (2 atoms): 12 s on 8 vCPUs (AMD EPYC).", "optB88-vdW single point of a molecule in the DFT code, with a search for lower electronic states (2 atoms): 10 s on 8 vCPUs (AMD EPYC).", "HSE06-D3(BJ) single point of a molecule in the DFT code, with a search for lower electronic states (2 atoms): 11 s on 8 vCPUs (AMD EPYC).", "ωB97M-V single point of a molecule in the DFT code, with a search for lower electronic states (2 atoms): 28 s on 8 vCPUs (AMD EPYC).", "rev-vdW-DF2 single points on 5 structures in the DFT code, with a search for lower electronic states (171 atoms): 276 s on 16 vCPUs (AMD EPYC).", "optB88-vdW single points on 5 structures in the DFT code, with a search for lower electronic states (171 atoms): 1,483 s on 16 vCPUs (Intel Xeon).", "HSE06-D3(BJ) single points on 5 structures in the DFT code, with a search for lower electronic states (171 atoms): 76 s on one H100.", "ωB97M-V single points on 5 structures in the DFT code, with a search for lower electronic states (171 atoms): 194 s on one H100.", "HSE06-D3(BJ) single point, with a search for lower electronic states (137 atoms): 19 s on one H100.", "ωB97M-V single point, with a search for lower electronic states (137 atoms): 30 s on one H100.", "rev-vdW-DF2 single points on 6 structures in the DFT code, with a search for lower electronic states (159 atoms): 444 s on 16 vCPUs (Intel Xeon).", "optB88-vdW single points on 6 structures in the DFT code, with a search for lower electronic states (159 atoms): 339 s on 16 vCPUs (AMD EPYC).", "HSE06-D3(BJ) single points on 6 structures in the DFT code, with a search for lower electronic states (159 atoms): 90 s on one H100.", "ωB97M-V single points on 6 structures in the DFT code, with a search for lower electronic states (159 atoms): 223 s on one H100."]}